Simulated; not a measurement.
{"formula": "Rh2TeO6", "space_group": "P4_2/mnm", "property": "surface energy and work function", "of": {"face": "(1 0 0)", "termination": "3 O, with Rh2Te at 0.89 Å beneath it as cut"}, "method": {"name": "r²SCAN on a slab", "program": "dft", "known_error": "In our r²SCAN tests, work functions were 0.2 eV too low on average and up to 0.7 (37 faces of 16 crystals), and five elements' mean surface energies within 21% of measurement; compounds' are untested."}, "notes": ["The surface stress is rough: in our test on one face of a metal, it went from 0.8 to 1.9 N/m with the mesh and the thickness.", "The cut breaks 9.4 Rh–O (2.01 Å) and 4.7 Te–O (1.96 Å) bonds per nm², for the two new faces together.", "The slab is bare and stoichiometric. A learned potential (PET-OMat) chose its cut and starting positions, from which r²SCAN relaxed it. A reconstruction may have been missed, and no other thickness was tried.", "The values leave out spin–orbit coupling.", "The remaining notes are on the crystal's structure and ground state.", "The ground state's two gaps alone don't show whether spin–orbit coupling has inverted the bands."], "caution": "Some of these results are doubtful; see the notes after them.", "values": {"surface_energy_J_per_m2": 1.52, "work_function_eV": null, "tensile_surface_stress_averaged_over_directions_N_per_m": 1.7, "outer_atoms_move_out_from_slab_middle_A": {"O": {"least": -0.24, "greatest": 0.01}}}, "structure": {"cell": {"a": 4.585, "c": 9.327}, "sites": [["Rh", "4e", 0, 0, 0.3331], ["Te", "2a", 0, 0, 0], ["O", "4f", 0.3017, 0.3017, 0], ["O", "8j", 0.3094, 0.3094, 0.3373]], "relaxed_in": "r²SCAN", "starting_structure": "a calculated one from the Materials Project", "slab": {"atoms": 54, "thickness_A": 13.8, "surface_cell": {"a": 4.58, "b": 9.33, "gamma": 90.0}}}, "ground_state": {"method": "r²SCAN", "program": "dft", "energy_above_hull_meV_per_atom": 4, "magnetic_order": "none"}, "notes_on_the_results": {"notes": ["The crystal has next to no gap, but the slab has one of 0.24 eV, and its Fermi level is taken at the middle of that. So its levels are unreliable, and aren't given as values.", "The remaining notes are on the crystal's structure and ground state.", "In r²SCAN, a gap as narrow as this crystal's is often half the real one, or less."]}, "run_times": {"this_property": ["The learned potential PET-OMat, first guess at the structure, which DFT may not use (18 atoms): 10 s on 4 vCPUs (Intel Xeon).", "The learned potential PET-OMat, screening and relaxations of candidate slabs, 3 runs (at most 128 atoms): from 2.2 min (1 face) to 5.8 min (12 faces) on 16 vCPUs, summing to 10 min.", "r²SCAN relaxation in a fixed cell, 3 runs (cell with vacuum): from 53 s (72 atoms, 24 k-points, 7 steps) to 2.2 min (72 atoms, 32 k-points, 7 steps) on 16 vCPUs (AMD EPYC), summing to 5.0 min.", "r²SCAN single point, 6 runs: from 17 s (18 atoms, 1,080 k-points) to 7.2 min (72 atoms, 72 k-points, cell with vacuum) on 16 vCPUs, summing to 11 min.", "r²SCAN single point with band energies (54 atoms, 72 k-points, bands at 18 k-points, cell with vacuum): 72 s on 16 vCPUs (AMD EPYC).", "Together these used 7.3 vCPU-hours.", "These runs were for 3 cuts of its faces together."]}}